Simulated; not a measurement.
{"formula": "Tl2CO3", "space_group": "C2/m", "property": "lattice thermal conductivity", "of": {"temperature_K": 300}, "method": {"name": "the phonons' Boltzmann equation with three-phonon, four-phonon and isotope scattering, and wave-like tunnelling between branches, on forces from r²SCAN+rVV10", "program": "The DFT code, phono3py 4.13 and FourPhonon 1.3, with our own scripts for the force constants", "known_error": "In our tests near 300 K, some in PBEsol, crystals that were too anharmonic for this method or had imaginary modes came out at 0.3 to 4 times the measured value."}, "notes": ["The crystal is taken as perfectly ordered, and any mixing of its elements on one kind of site, as in a solid solution, would usually lower the conductivity, and greatly if their masses differ widely.", "An element's sites are numbered in the order in which the structure lists them.", "Wavevectors q are in the reciprocal axes of the conventional cell.", "The vibrations are calculated without spin–orbit coupling, which can shift them with such heavy atoms.", "The remaining notes are on the crystal's structure and ground state.", "The gap in r²SCAN+rVV10 is typically 20 to 30% too narrow, by our tests.", "With spin–orbit coupling a gap in r²SCAN+rVV10 is usually too narrow, so it needn't be nearer the real one than the gap without."], "caution": "Some of these results are doubtful; see the notes after them.", "structure": {"cell": {"a": 12.233, "b": 5.34, "c": 7.462, "beta": 122.83}, "sites": [["Tl", "4i", 0.0825, 0, 0.3056], ["Tl", "4i", 0.3652, 0, 0.2401], ["C", "4i", 0.3386, 0, 0.8064], ["O", "4i", 0.3333, 0, 0.6302], ["O", "8j", 0.1582, 0.2906, 0.103]], "relaxed_in": "r²SCAN+rVV10", "starting_structure": "a calculated one from the Materials Project"}, "values": {"conductivity_W_per_m_K": null}, "ground_state": {"method": "r²SCAN+rVV10", "program": "dft", "energy_above_hull_meV_per_atom": 0, "magnetic_order": "none"}, "notes_on_the_results": {"notes": ["The conductivity isn't settled, since at 300 K the calculated widths of its phonons are on average 21.0% of their frequencies, counting none as over 100%, and we trust this perturbation theory only up to 8%. Without four-phonon scattering, whose calculated rates are unsure once they are so high, the mean width would be 8.6%. The fitted force constants give no imaginary phonon.", "Much of the heat would pass by tunnelling between modes, which this method overestimates in a crystal of weakly bound layers, chains or molecules. The solution itself came to 0.55 W/(m K), as a mean over directions. That and the figures below may be far off, and count as no values. In our tests, crystals that were too anharmonic mostly came out at 0.4 to 0.9 times their measured conductivities, but CuI at 4 times. The force constants were fitted to the forces in 118 randomly displaced supercells, with Born charges found by perturbation theory with r²SCAN.", "By direction, the solution came to 0.51 W/(m K) along a, 0.64 along b and 0.57 along c, and its principal values are 0.44, 0.58 and 0.64. The lowest lies 11° from the normal to b and c. The lowest isn't settled, since much of it is tunnelling between modes, which this method overestimates across weakly bound layers or chains.", "The heat capacity is 1.78 MJ/(m³ K). In displacements as large as classical thermal motion's, the cubic forces are 14% of the harmonic ones. The strongest bonds set that figure, which says little of a loosely held atom. Over all the modes, most of which carry little heat, the phonons' widths are on average 21.0% of their frequencies, and would be 8.6% without four-phonon scattering. Four-phonon collisions make 44% of the scattering of those that carry the heat.", "Half of the heat is carried by phonons below 25 cm⁻¹, and nine tenths below 100, in a spectrum that reaches 1451 and whose widest gap runs from 227 to 669. Half is carried by free paths of over 2.4 nm, in modes that hold 2.1% of the heat capacity. Half is carried by phonons that are faster than 1.00 km/s, and half by those that live longer than 2.5 ps. These medians follow whichever modes still carry the heat, so more scattering can raise them.", "By frequency, in steps of 20 cm⁻¹ from zero, the shares of the heat are 41, 27, 16, 5, 1, 2, 2 and 1%, with 5% above 160. By branch, counted from the lowest at each wavevector, the first 6 carry 16, 25, 20, 4, 3 and 5%, and the other 30 together 26%.", "These are the 8 modes with the largest shares of the heat on this mesh of 770 wavevectors, each with its number of equivalent wavevectors, its frequency, speed and lifetime, and their joint share: branch 3 at q = (1/5, 0, −1/7), ×2, 16 cm⁻¹, 2.3 km/s, 12 ps, 2.6%; branch 3 at q = (1/5, 0, 0), ×2, 13 cm⁻¹, 2.0 km/s, 14 ps, 2.2%; branch 2 at q = (1/5, 0, 0), ×2, 8 cm⁻¹, 1.2 km/s, 31 ps, 1.8%; branch 3 at q = (0, 0, 1/7), ×2, 17 cm⁻¹, 2.0 km/s, 11 ps, 1.8%; branch 3 at q = (1/5, 1/11, 0), ×4, 18 cm⁻¹, 2.1 km/s, 6.1 ps, 1.7%; branch 3 at q = (0, 1/11, 0), ×2, 15 cm⁻¹, 2.5 km/s, 7.9 ps, 1.7%; branch 2 at q = (0, 1/11, 0), ×2, 6 cm⁻¹, 0.91 km/s, 55 ps, 1.6%; branch 3 at q = (1/5, 1/11, −1/7), ×4, 19 cm⁻¹, 1.9 km/s, 6.1 ps, 1.5%. The modes nearest Γ also stand for the longer waves that the mesh misses, so their shares, and those of the lowest frequencies, depend on the mesh. The four-phonon rates are sampled at random, so the lifetime and share of a mode that is scattered mostly that way can be far off.", "It would be 42% higher without four-phonon scattering, the same with one isotope of each element, and the same by relaxation times, which treat every collision as resisting the flow. Tunnelling between modes gives 55% of it, or 0.30 W/(m K), which is left out of the shares of the heat above. Our own correction for the longest sound waves, which phono3py's mesh samples poorly, gives 5% of the conductivity. In grains of 100 nm, whose walls scatter every phonon, it is 0.53 W/(m K), or 96% as much. That includes 0.30 W/(m K) of tunnelling, which was calculated again with the walls' scattering added to the modes' widths. Of the heat in those grains, tunnelling aside, half is carried below 26 cm⁻¹ and nine tenths below 112, and the lowest three branches carry 59%. Tunnelling isn't calculated again for the mean values without four-phonon scattering and with one isotope of each element, but is held at 0.30 W/(m K).", "By the fitted force constants, the lowest optical mode at Γ is 36 cm⁻¹, moving the atoms mostly along a, with 94% of its kinetic energy on Tl (80% on Tl2 and 14% on Tl1); and the lowest mode of the waves that double the cell, at q = (0, 0, 1/2), is 19 cm⁻¹, with 93% of its kinetic energy on Tl (64% on Tl1 and 29% on Tl2). Under 40 cm⁻¹ the fit can be off by tens of cm⁻¹, and can hide a weak instability. A mode can be low because its atoms are heavy, so these shares needn't show which atom is held most loosely.", "At 300 K its phonons are strongly damped. Heat then also shifts their frequencies, which is left out, and can change the value by a third or more. The widths and the four-phonon share may be too high, and the conductivity too low, since the crystal has stiff bonds, with phonons up to 1451 cm⁻¹, and where such bonds swing, as in a molecular ion, this method can overstate four-phonon scattering.", "A separate calculation of its harmonic spectrum, by frozen waves, found no imaginary mode at its own wavevectors."]}, "run_times": {"this_property": ["Drawing of randomly displaced supercells: 2 s on 4 vCPUs (AMD EPYC).", "r²SCAN+rVV10 single point, 52 runs: from 11 s (36 atoms, 4 k-points) to 23 s (36 atoms, 2×2×2 k-mesh) on 4 vCPUs (AMD EPYC), summing to 14 min.", "r²SCAN+rVV10 single point, 70 runs: from 6 s (60 atoms, 4 k-points) to 17 s (60 atoms, 2×2×2 k-mesh) on 16 vCPUs (AMD EPYC), summing to 12 min.", "r²SCAN DFPT permittivity and Born charges with their ground state (12 atoms, 45 k-points, further k-points of its own for the field's response): 11 s on 16 vCPUs (AMD EPYC).", "phono3py and FourPhonon, phonon Boltzmann transport with three-phonon scattering and randomly sampled four-phonon processes, after a fit of force constants to given forces (12 atoms, 770 three-phonon q-points): 5.7 min on 16 vCPUs (AMD EPYC).", "Together these used 5.6 vCPU-hours."]}}